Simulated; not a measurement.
{"formula": "CaHfV2O8", "space_group": "I-4m2", "property": "Pockels effect", "method": {"name": "r²SCAN perturbation theory for χ⁽²⁾, the Raman tensors, the Born charges and the vibrations at Γ, in a clamped cell at 0 K and at low optical frequency", "program": "The DFT code, with our own scripts for combining those by Veithen, Gonze and Ghosez's formula", "known_error": "In our tests on ten bulk crystals with gaps over 1.5 eV in r²SCAN, a main entry was typically 16% from the measured one and 0.6 to 1.3 times it, but three or four times off against films of AlN and GaN, and other entries were rougher."}, "notes": ["r is in Voigt's notation, with x, y and z along a, b and c. Symmetry gives the entries that aren't listed, and all change sign in the inverted crystal.", "Each largest value is over all polarisations of the light and directions of the field. The field's sense, which isn't given, is the one that makes r positive, and its parts' signs follow that.", "A field E changes the refractive index n by −n³rE/2.", "The values leave out spin–orbit coupling.", "The remaining notes are on the crystal's structure and ground state.", "In our tests on thirteen oxides of pentavalent V, the gap in r²SCAN was from 13% narrower than the measured one to 30% wider, and more often wider."], "values": {"largest_r_pm_per_V": 3.98, "largest_n3r_pm_per_V": 32.6, "largest_n3r_over_the_permittivity_along_the_field_pm_per_V": 2.33, "of_the_largest_r": {"light_polarised": "along a", "field": "along c", "electrons_part_pm_per_V": 0.52, "ions_part_pm_per_V": 3.45, "clamped_permittivity_along_the_field": 20.5, "vibrations_that_give_most": [{"frequency_cm-1": 150, "part_pm_per_V": 3.02, "kinetic_energy": "54% on Hf, 18% on O and 18% on Ca"}, {"frequency_cm-1": 784, "part_pm_per_V": 1.22, "kinetic_energy": "63% on O and 37% on V"}]}, "of_the_largest_n3r": {"light_polarised": "at θ = 62° from z and φ = 0° from x", "field": "at θ = 35° from z and φ = 0° from x", "refractive_index": 2.043, "r_pm_per_V": 3.83, "electrons_part_pm_per_V": 0.54, "ions_part_pm_per_V": 3.29, "vibrations_that_give_most": [{"frequency_cm-1": 150, "part_pm_per_V": 1.93, "kinetic_energy": "54% on Hf, 18% on O and 18% on Ca"}, {"frequency_cm-1": 191, "part_pm_per_V": 0.87, "kinetic_energy": "50% on O, 26% on V, 13% on Ca and 11% on Hf"}]}, "of_the_largest_n3r_over_the_permittivity": {"light_polarised": "at θ = 46° from z and φ = 0° from x", "field": "at θ = 73° from z and φ = 0° from x", "refractive_index": 2.094, "r_pm_per_V": 3.18, "electrons_part_pm_per_V": 0.49, "ions_part_pm_per_V": 2.69, "clamped_permittivity_along_the_field": 12.5, "vibrations_that_give_most": [{"frequency_cm-1": 191, "part_pm_per_V": 1.74, "kinetic_energy": "50% on O, 26% on V, 13% on Ca and 11% on Hf"}, {"frequency_cm-1": 775, "part_pm_per_V": 0.65, "kinetic_energy": "66% on O and 34% on V"}]}, "r_pm_per_V": {"r13": 3.98, "r51": 2.7}, "electrons_parts_pm_per_V": {"r13": 0.52, "r51": 0.43}, "ions_parts_pm_per_V": {"r13": 3.45, "r51": 2.27}, "refractive_indices_for_light_polarised": {"across c": 2.003, "along c": 2.212}}, "structure": {"cell": {"a": 6.985, "c": 6.128}, "sites": [["Ca", "2a", 0, 0, 0], ["Hf", "2c", 0, 0.5, 0.25], ["V", "2b", 0, 0, 0.5], ["V", "2d", 0, 0.5, 0.75], ["O", "8i", 0.1978, 0, 0.6646], ["O", "8i", 0.3219, 0, 0.06]], "relaxed_in": "r²SCAN", "starting_structure": "a calculated one from the Alexandria database"}, "ground_state": {"method": "r²SCAN", "program": "dft", "energy_above_hull_meV_per_atom": 5, "magnetic_order": "none"}, "notes_on_the_results": {"notes": ["The electrons' response keeps r²SCAN's own gap, which is about 3.0 eV on its k-mesh, though a mesh can miss the band edges. The cell is clamped, as above its acoustic resonances, so the part that a piezoelectric strain adds is left out."]}, "run_times": {"this_property": ["r²SCAN DFPT Raman tensors and χ⁽²⁾ with their ground state (12 atoms, 4×4×4 k-mesh, further k-points of its own for the field's response): 34 s on 16 vCPUs (Intel Xeon).", "r²SCAN DFPT Γ-point phonons, permittivity and Born charges with their ground state (12 atoms, 5×5×5 k-mesh, further k-points of its own for the field's response): 34 s on 16 vCPUs (Intel Xeon).", "Together these used 18 vCPU-minutes."]}}